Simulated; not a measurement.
{"title": "On Mo(110) with an adatom, one Mo atom takes 2 HCOO", "sort": "ligands on a metal's adatom", "process": "A model of a step in thermal atomic layer etching. Materials and reagents are varied systematically, so this pair needn't be a known or workable etch.", "surface": "Mo(110) with an adatom. The reacting atom is the added Mo. It starts with 4 Mo as neighbours.", "notation": "Each energy is that of its equation's right side less the left, so it's negative where energy is released. What isn't in square brackets is a gas.", "series": [{"series": "On metals with an adatom, a metal atom takes 2 HCOO", "what_changes": "the surface", "here": "Mo(110) with an adatom"}, {"series": "On Mo(110) with an adatom, one Mo atom takes 2 of an anionic ligand", "what_changes": "the ligand", "here": "HCOO"}, {"series": "On Mo(110) with an adatom, one Mo atom takes one HCOO after another", "what_changes": "their number", "here": 2}], "method": {"slab": "The slab was cut from the crystal at r²SCAN+rVV10's lattice, with 3 atomic layers, of which the lowest is held at the bulk's places. One further atom sits where the crystal would go on. For this record DFT relaxed all but the 25 held atoms of the slab's 76 (Mo₇₆), in a periodic cell of 15.72 by 13.61 Å at 55° (1.75 nm²) that is 25 Å high.", "dft": "Plane-wave PAW DFT in our DFT code, with a cutoff of 570 eV (around which the plane waves fade out), a 3×3 mesh of k-points centred on Γ, Gaussian smearing of 0.1 eV and a dipole correction. Each gas is one molecule in a box, at the same cutoff. Structures were converged on r²SCAN+rVV10's own forces, to 0.03 eV/Å unless a doubt says otherwise, by our optimiser, in which a learned potential only chooses the next point. Each energy is then a single point with a search for lower electronic states, magnetic ones included. The values in rev-vdW-DF2 and RPBE are such single points on r²SCAN+rVV10's structures, and not those methods' own minima or saddles. RPBE has no dispersion term, so can put a state that dispersion binds, as it does a large adsorbed molecule, far too high.", "search": "Each changed surface was searched with the potential PET-MAD-S 1.6, learned from r²SCAN without spin, with D3(BJ) added, in 144 to 240 relaxations from random starts, short hot dynamics and ligands placed anew. The lowest forms were then annealed and ranked again by a second learned potential, for further starts. Only forms in which every ligand is whole and bonded to the reacting atom, and no other metal atom has moved by over 1.6 Å, were counted. Each ligand also had to be no more than 0.3 Å further from the adatom than from the terrace. Molecules' shapes and spins were searched with the learned potential OrbMol-v2. DFT relaxed the lowest one or few of each, and its own lowest is given. A lower form may exist.", "crystal": "The bulk crystal is Mo in the space group Im-3m, relaxed in r²SCAN+rVV10, with a 21×21×21 mesh of k-points."}, "known_errors": ["This sort of step hasn't been checked against measurements on surfaces.", "A search with twice the effort and another seed led DFT to a form of one of the changed surfaces over 0.1 eV lower in 11 of 46 repeated cases (by up to 1.33 eV). Those repeats were made without any deeper search. On halides, slabs with 1.5 to 2.1 times the atoms changed 12 cases' energies by 0.076 eV on average (2.1% of their mean size), and by at most 0.22. VASP, on the same structures and where it found the same total moments, changed 26 cases' energies by 0.035 eV on average (1.3% of their mean size), and by at most 0.18. A finer k-mesh changed 24 cases' energies by 0.007 eV on average (0.2% of their mean size), and by at most 0.08.", "Molecules and crystals passed our check of the changes between like cases, against measured or tabulated enthalpies, which include the vibrations that these energies lack. r²SCAN+rVV10's mean errors, with their shares of the enthalpies' mean size, were 0.17 eV (5%) for 19 sublimations of halides, 0.10 eV (9%) for 13 gaseous dimers and adducts, 0.31 eV (33%) for 9 gas reactions that each exchange two to four F for Cl (half of it from InF₃ alone) and 0.33 eV (35%) for 4 reactions that form gaseous acetylacetonates. In the first two groups its values mostly lie above the enthalpies. On r²SCAN+rVV10's structures the four shares were 4, 8, 50 and 52% in HSE06-D3(BJ); 11, 10, 39 and 46% in rev-vdW-DF2; 43, 42, 41 and 53% in RPBE; 4, 5, 35 and 24% in ωB97M-V.", "Energies are electronic ones, extrapolated to no smearing, with no zero-point, thermal or entropy terms and no spin–orbit coupling. They hold for this slab and coverage, and the slab's size wasn't varied for this case.", "These are differences between minima. No barrier was calculated, nor any decomposition of the ligands, and each gas is the one written molecule, though some would condense or form larger ones."], "values": [{"quantity": "energy to take up the last ligand from its acid", "definition": "[the surface with 1 HCOO on its Mo atom] + HCOOH → [the surface with 2 HCOO on its Mo atom] + 0.5 H₂", "eV": {"r²SCAN+rVV10": -2.58, "rev-vdW-DF2": -2.38, "RPBE": -1.43}, "agreement": "The 2 methods with dispersion agree on the sign, and span 0.20 eV, or 8% of r²SCAN+rVV10's value. RPBE, without dispersion, has the same sign as r²SCAN+rVV10."}, {"quantity": "energy for the atom to leave with its ligands", "definition": "[the surface with 2 HCOO on its Mo atom] → [the surface without its Mo atom] + Mo(HCOO)₂", "eV": {"r²SCAN+rVV10": 6.17, "rev-vdW-DF2": 6.42, "RPBE": 4.17}, "agreement": "The 2 methods with dispersion agree on the sign, and span 0.25 eV, or 4% of r²SCAN+rVV10's value. RPBE, without dispersion, has the same sign as r²SCAN+rVV10."}, {"quantity": "energy of the whole removal from this site", "definition": "[the starting surface] + 2 HCOOH → [the surface without its Mo atom] + Mo(HCOO)₂ + H₂", "eV": {"r²SCAN+rVV10": 1.2, "rev-vdW-DF2": 1.9, "RPBE": 1.51}, "agreement": "The 2 methods with dispersion agree on the sign, and span 0.70 eV, or 58% of r²SCAN+rVV10's value. RPBE, without dispersion, has the same sign as r²SCAN+rVV10."}, {"quantity": "energy of the whole removal from the bulk crystal", "definition": "[one Mo atom's share of the bulk crystal] + 2 HCOOH → Mo(HCOO)₂ + H₂", "eV": {"r²SCAN+rVV10": 2.13, "rev-vdW-DF2": 2.78, "RPBE": 2.28}, "agreement": "The 2 methods with dispersion agree on the sign, and span 0.65 eV, or 31% of r²SCAN+rVV10's value. RPBE, without dispersion, has the same sign as r²SCAN+rVV10."}], "notes": ["In the search for the surface with 2 HCOO on its Mo atom, the learned potential met a form 0.82 eV below its own lowest, in which a ligand broke up or bonded to another atom than a metal's, and which DFT didn't calculate. That form was passed over, so the state may be metastable.", "In the surface with 2 HCOO on its Mo atom one HCOO has a Bader charge of -1.4, so the surface has reduced it, and it's no longer a plain singly charged anion."], "states": {"about": "All of these are r²SCAN+rVV10's, unless a key names another method. An atom's number is its place in the cell, and a bonded neighbour is any atom within about 1.3 times the sum of the covalent radii. Atoms' moments are Hirshfeld's. Where a molecule has no bound empty level, its LUMO is a state of its box. A d band's centre is taken from 10 eV below the Fermi level to 5 eV above. The dipole is the whole cell's, and is positive where its positive end is on top. Numbers differ from state to state. Positions are those of the reacting atom, its ligands and their bonded neighbours, or of the atoms around a vacancy, with the vacuum along +z.", "each": [{"state": "the starting surface", "formula": "Mo₇₆", "bonded_neighbours_Å": {"Mo76": "Mo63 2.39, Mo64 2.39, Mo68 2.76, Mo59 2.76"}, "bonds_that_tie_it_to_the_surface_Å": {"Mo76": [2.39, 2.39, 2.76, 2.76]}, "bader_charges_e": {"Mo76": -0.08}, "work_function_eV": 4.55, "d_band_centres_from_the_fermi_level_eV": {"Mo76": -0.06}, "dipole_e_Å": 0.25, "positions_Å": "Mo59 11.00 2.27 10.39; Mo63 9.42 4.45 10.30; Mo64 12.59 4.45 10.30; Mo68 11.00 6.63 10.39; Mo76 11.00 4.45 12.09"}, {"state": "the surface with 1 HCOO on its Mo atom", "formula": "Mo₇₆CHO₂", "other_starts_relaxed_by_dft_lie_higher_by_eV": [0.06, 0.06, 0.06, 0.38], "bonded_neighbours_Å": {"Mo76": "O77 2.03, Mo63 2.37, Mo64 2.50, Mo59 2.71, Mo68 2.95, C78 2.40"}, "bonds_that_tie_it_to_the_surface_Å": {"Mo76": [2.37, 2.5, 2.71, 2.95]}, "ligands'_bonds_to_metal_atoms_Å": ["HCOO: O77–Mo76 2.03, C78–Mo59 2.34, C78–Mo76 2.40, O79–Mo54 2.14, O79–Mo58 2.19, O79–Mo59 2.26"], "rise_from_its_starting_place_Å": 0.05, "bader_charges_e": {"Mo76": 0.43, "O77": -1.16, "O79": -1.18, "sum over the ligands": -1.25}, "work_function_eV": 4.71, "d_band_centres_from_the_fermi_level_eV": {"Mo76": -0.16}, "dipole_e_Å": 0.09}, {"state": "the surface with 2 HCOO on its Mo atom", "formula": "Mo₇₆C₂H₂O₄", "other_starts_relaxed_by_dft_lie_higher_by_eV": [0.11, 0.17, 0.21], "bonded_neighbours_Å": {"Mo76": "O81 2.08, O79 2.08, Mo64 2.35, Mo63 2.52, Mo68 2.88, Mo59 2.88"}, "bonds_that_tie_it_to_the_surface_Å": {"Mo76": [2.35, 2.52, 2.88, 2.88]}, "ligands'_bonds_to_metal_atoms_Å": ["HCOO: O77–Mo69 1.98, C78–Mo68 2.44, C78–Mo69 2.43, C78–Mo73 2.54, O79–Mo68 2.12, O79–Mo76 2.08", "HCOO: O81–Mo59 2.12, O81–Mo76 2.08, C82–Mo55 2.54, C82–Mo59 2.44, C82–Mo60 2.43, O83–Mo60 1.98"], "rise_from_its_starting_place_Å": 0.03, "bader_charges_e": {"Mo76": 0.67, "O77": -1.12, "O79": -1.15, "O81": -1.15, "O83": -1.12, "sum over the ligands": -2.77}, "work_function_eV": 4.69, "d_band_centres_from_the_fermi_level_eV": {"Mo76": -0.21}, "dipole_e_Å": 0.1, "positions_Å": "Mo55 12.55 -0.03 10.30; Mo59 10.97 2.13 10.43; Mo60 14.16 2.20 10.51; Mo63 9.47 4.45 10.34; Mo64 12.62 4.45 10.20; Mo68 10.97 6.76 10.43; Mo69 14.16 6.69 10.51; Mo73 12.55 8.92 10.30; Mo76 11.26 4.45 12.12; O77 13.73 6.66 12.45; C78 12.54 7.27 12.23; O79 11.40 6.49 12.48; H80 12.44 8.24 12.74; O81 11.41 2.40 12.48; C82 12.54 1.63 12.23; O83 13.73 2.23 12.45; H84 12.44 0.65 12.74"}, {"state": "HCOOH", "formula": "CH₂O₂", "bonded_neighbours_Å": {"H1": "O2 0.97"}, "bader_charges_e": {"H1": 0.59, "O4": -1.21}}, {"state": "H₂", "formula": "H₂", "bonded_neighbours_Å": {"H1": "H2 0.74"}, "bader_charges_e": {"H1": 0.0, "H2": 0.0}}, {"state": "the surface without its Mo atom", "formula": "Mo₇₅", "work_function_eV": 4.85, "dipole_e_Å": 0.0}, {"state": "Mo(HCOO)₂", "formula": "MoC₂H₂O₄", "other_starts_relaxed_by_dft_lie_higher_by_eV": [0.0, 0.0], "bonded_neighbours_Å": {"Mo1": "O4 2.16, O2 2.16, O8 2.16, O6 2.16, C3 2.50, C7 2.50"}, "bader_charges_e": {"Mo1": 1.4, "O2": -1.23, "O4": -1.23, "O6": -1.23, "O8": -1.23}, "moments_muB": {"molecule": 4.0, "Mo1": 3.68}, "homo_lumo_gap_eV": {"r²SCAN+rVV10": 3.15}, "positions_Å": "Mo1 8.00 8.00 9.00; O2 8.24 7.98 11.14; C3 8.98 9.00 11.07; O4 9.22 9.51 9.94; H5 9.41 9.44 11.98; O6 6.78 6.49 8.06; C7 7.03 7.00 6.93; O8 7.77 8.02 6.85; H9 6.60 6.56 6.02"}]}, "run_times": ["r²SCAN+rVV10 relaxation in our DFT code, with the learned potential PET-MAD choosing the steps, 10 runs (76 to 84 atoms): 542 to 1,187 s each on 32 vCPUs (AMD EPYC, Intel Xeon).", "r²SCAN+rVV10 single point in our DFT code, with a search for lower electronic states, 10 runs (76 to 84 atoms): 619 to 938 s each on 32 vCPUs (AMD EPYC, Intel Xeon).", "rev-vdW-DF2 single point in our DFT code, with a search for lower electronic states, 3 runs (75 to 80 atoms): 564 to 715 s each on 16 vCPUs (AMD EPYC).", "RPBE single point in our DFT code, with a search for lower electronic states, 3 runs (75 to 80 atoms): 452 to 657 s each on 16 vCPUs (AMD EPYC, Intel Xeon).", "search for low forms with the learned potential PET-MAD and D3(BJ), 3 runs (75 to 84 atoms): 1,079 to 2,295 s each on 16 vCPUs (AMD EPYC).", "anneals by molecular dynamics, and relaxations with a learned potential, and not DFT, 3 runs (75 to 84 atoms): 90 to 124 s each on one shared H100.", "rev-vdW-DF2 single point in our DFT code, with a search for lower electronic states (84 atoms): 573 s on 32 vCPUs (Intel Xeon).", "RPBE single point in our DFT code, with a search for lower electronic states (84 atoms): 243 s on 32 vCPUs (AMD EPYC).", "search for a molecule's low forms with the learned potential OrbMol-v2, 3 runs (2 to 9 atoms): 11 to 101 s each on 8 vCPUs (AMD EPYC).", "r²SCAN+rVV10 relaxation of a molecule in our DFT code, with the learned potential OrbMol-v2 choosing the steps, 6 runs (2 to 9 atoms): 10 to 630 s each on 16 vCPUs (AMD EPYC).", "r²SCAN+rVV10 single point of a molecule in our DFT code, with a search for lower electronic states, 2 runs (2 to 5 atoms): 37 to 40 s each on 8 vCPUs (AMD EPYC).", "rev-vdW-DF2 single point of a molecule in our DFT code, with a search for lower electronic states, 2 runs (2 to 5 atoms): 16 to 21 s each on 8 vCPUs (AMD EPYC).", "RPBE single point of a molecule in our DFT code, with a search for lower electronic states, 2 runs (2 to 5 atoms): 8 to 13 s each on 8 vCPUs (AMD EPYC).", "r²SCAN+rVV10 relaxation in our DFT code, with the learned potential PET-MAD choosing the steps (75 atoms): 216 s on 16 vCPUs (AMD EPYC).", "r²SCAN+rVV10 single point in our DFT code, with a search for lower electronic states (75 atoms): 1,522 s on 16 vCPUs (Intel Xeon).", "r²SCAN+rVV10 single point of a molecule in our DFT code, with a search for lower electronic states, 3 runs (9 atoms): 82 to 96 s each on 16 vCPUs (AMD EPYC).", "rev-vdW-DF2 single point of a molecule in our DFT code, with a search for lower electronic states (9 atoms): 44 s on 16 vCPUs (AMD EPYC).", "RPBE single point of a molecule in our DFT code, with a search for lower electronic states (9 atoms): 23 s on 16 vCPUs (Intel Xeon).", "r²SCAN+rVV10 single point of the bulk crystal in our DFT code, with a search for lower electronic states (1 atoms): 14 s on 16 vCPUs (AMD EPYC).", "rev-vdW-DF2 single point of the bulk crystal in our DFT code, with a search for lower electronic states (1 atoms): 10 s on 16 vCPUs (AMD EPYC).", "RPBE single point of the bulk crystal in our DFT code, with a search for lower electronic states (1 atoms): 9 s on 16 vCPUs (AMD EPYC)."]}